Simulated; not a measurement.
{"formula": "HfSnGe2O7", "space_group": "C2", "property": "Mössbauer parameters", "of": {"nucleus": "119Sn"}, "method": {"name": "r²SCAN", "program": "dft", "known_error": "In our tests its isomer shifts missed 27 measured ones by 0.12 mm/s on average, and its splittings were typically a quarter off, and too large for tin(II)."}, "notes": ["The parameters are for atoms at rest. Velocities are for the γ ray of 23.87 keV. The splitting has the sign of eQVzz, for the excited level's tabulated quadrupole moment Q of −132 mb (Stone, IAEA, INDC(NDS)-0833, 2021).", "The isomer shift is against CaSnO₃ or SnO₂, from the density at the nucleus by a straight line that is fitted to the measured shifts of 27 sites. How well it ranks similar crystals hasn't been tested.", "Spin–orbit coupling is left out, which can move the gradients at and beside Hf and Sn. In our tests it moved some heavy elements' by next to nothing, and Bi's in Bi₂Se₃ by over half.", "The remaining notes are on the crystal's structure and ground state.", "The gap in r²SCAN is typically 20 to 30% too narrow, by our tests."], "structure": {"cell": {"a": 7.192, "b": 8.66, "c": 4.863, "beta": 100.42}, "sites": [["Hf", "2a", 0, 0, 0], ["Sn", "2a", 0, 0.4011, 0], ["Ge", "4c", 0.2193, 0.6819, 0.4315], ["O", "2b", 0, 0.6144, 0.5], ["O", "4c", 0.1253, 0.1972, 0.2472], ["O", "4c", 0.1869, 0.8484, 0.2246], ["O", "4c", 0.1981, 0.0314, 0.7528]], "relaxed_in": "r²SCAN", "starting_structure": "a calculated one from the Open Quantum Materials Database"}, "values": {"sites": {"Sn": {"isomer_shift_mm_per_s": 4.13, "quadrupole_splitting_mm_per_s": -1.38, "Vzz_1e21_V_per_m2": 15.6, "asymmetry": 0.64, "Vzz_axis": "at 81° to its shortest bond (to O)"}}}, "ground_state": {"method": "r²SCAN", "program": "dft", "energy_above_hull_meV_per_atom": 90, "magnetic_order": "none"}, "notes_on_the_results": {"notes": ["By Löwdin's projections, Sn's valence shell holds 1.84 s and 1.13 p electrons, of which the p orbital along the axis of Vzz holds 0.31 electrons, and the two across it 0.41 each on average. These counts move charge from anions to cations, so they compare only between sites with like neighbours, and to about 0.03 electron. In our tests an imbalance of under 0.2 electron followed the gradient poorly. In a few test crystals an s electron was worth about +3.6 mm/s of shift, and a p electron −0.4."]}, "run_times": {"this_property": ["r²SCAN single point with electric field gradients (11 atoms, 288 k-points): 26 s on 4 vCPUs (AMD EPYC).", "r²SCAN single point (11 atoms, 288 k-points): 36 s on 4 vCPUs (AMD EPYC).", "Together these used 4.1 vCPU-minutes."]}}